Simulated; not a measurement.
{"formula": "Na4Ag2BiP", "space_group": "Amm2", "property": "band gap", "method": {"name": "HSE06, without phonons or spin–orbit coupling, but for the values that name the coupling", "program": "dft", "known_error": "In our tests on 56 compounds of Tl, Pb or Bi, HSE06 without spin–orbit coupling missed the measured gap by 0.5 eV on average, and was usually too wide."}, "notes": ["The change that spin–orbit coupling makes to the gap is from HSE06 made self-consistent with it.", "In our tests on 16 gaps under 4 eV, HSE06 with the coupling was 0.2 eV narrower than measured on average, and it can be 1 eV narrower in an ionic crystal.", "Coordinates of k are in the reciprocal axes of the conventional cell."], "values": {"band_gap_eV": 1.09, "gap_type": "indirect", "valence_top_at": "zone-boundary point k = (0, 1, 0)", "conduction_bottom_at": "Γ", "least_direct_gap_eV": 1.12, "least_direct_gap_at": "zone-boundary point k = (0, 1, 0)", "band_gap_with_spin_orbit_eV": 0.88, "least_direct_gap_with_spin_orbit_eV": 0.93}, "structure": {"cell": {"a": 5.655, "b": 9.04, "c": 7.658}, "sites": [["Na", "4d", 0, 0.171, 0], ["Na", "4e", 0.5, 0.1844, 0.2889], ["Ag", "4c", 0.2517, 0, 0.6805], ["Bi", "2a", 0, 0, 0.3683], ["P", "2b", 0.5, 0, 0.9422]], "relaxed_in": "r²SCAN", "starting_structure": "a calculated one from the Open Quantum Materials Database"}, "ground_state": {"method": "r²SCAN", "program": "dft", "energy_above_hull_meV_per_atom": 18, "band_gap_eV": 0.9, "band_gap_with_spin_orbit_eV": 0.71, "magnetic_order": "none"}, "notes_on_the_results": {"notes": ["The coupling changes the ground state's gap by at most a third, and on average narrows its direct gaps by under a third of the least one, so the bands are taken not to be inverted by it."]}, "run_times": {"this_property": ["HSE06 single point with band energies, 2 runs (8 atoms, bands at 9 k-points): 22 s (75 k-points) and 30 s (105 k-points) on 16 vCPUs (Intel Xeon).", "HSE06+SOC single point with band energies (8 atoms, 75 k-points, bands at 2 k-points): 2.8 min on 16 vCPUs (Intel Xeon).", "Together these used 59 vCPU-minutes."]}}